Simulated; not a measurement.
{"formula": "KAuPuS3", "space_group": "Cmcm", "property": "band gap", "method": {"name": "HSE06, without phonons or spin–orbit coupling", "program": "dft", "known_error": "We have no test on such magnets, and in our tests on four magnetic dioxides of actinides HSE06 missed the measured gap by 0.3 eV on average."}, "notes": ["Whether the gap is direct is judged in the zone of the magnetic cell, which is twice as large as the crystal's primitive cell and folds its bands.", "Spin–orbit coupling, which is left out, splits a partly filled f shell, and may change this gap markedly.", "The remaining notes are on the crystal's structure and ground state.", "A partly filled 5f shell has several states in r²SCAN, and a calculation can end in one that is up to 0.1 eV per atom above the lowest, with another gap and another ranking of the magnetic orders.", "r²SCAN puts the filled 5f levels of plutonium too high and the empty ones too low, so the real gap may be much wider than r²SCAN's.", "r²SCAN+rVV10 can choose the wrong magnetic order, or give one to a crystal that really has none."], "caution": "The crystal's structure or ground state is in some doubt; see the notes after the results.", "values": {"band_gap_eV": 1.43, "gap_type": "indirect", "least_direct_gap_eV": 1.46, "band_gap_with_spin_orbit_eV": null}, "structure": {"cell": {"a": 4.083, "b": 13.878, "c": 10.33}, "sites": [["K", "4c", 0, 0.2654, 0.25], ["Au", "4c", 0, 0.5686, 0.25], ["Pu", "4a", 0, 0, 0], ["S", "4c", 0, 0.9418, 0.25], ["S", "8f", 0, 0.3725, 0.5347]], "relaxed_in": "r²SCAN+rVV10", "starting_structure": "a calculated one from the Alexandria database"}, "ground_state": {"method": "r²SCAN+rVV10", "program": "dft", "energy_above_hull_meV_per_atom": 5, "band_gap_eV": 0.3, "band_gap_with_spin_orbit_eV": 0.26, "magnetic_order": "antiferromagnetic", "kind_of_order_is_decided_in_this_method": false}, "notes_on_the_results": {"notes": ["HSE06 with spin–orbit coupling isn't set up here for magnets. The change that the coupling makes in r²SCAN+rVV10 would leave a gap of 1.40 eV, but what it does to this partly filled shell there needn't hold in HSE06.", "The remaining notes are on the crystal's structure and ground state.", "The ground state's moments on plutonium are the spins alone, without the orbital moments that spin–orbit coupling brings. The real moments on plutonium, and their order, may be quite different, or they may vanish.", "The magnetic order is undecided, since the lowest states are too close to rank with confidence."]}, "run_times": {"this_property": ["HSE06 single point with band energies, 2 runs (24 atoms, 12 k-points, bands at 5 k-points, spin-polarised): 9.6 to 15 min each on 32 vCPUs (Intel Xeon).", "PBEsol+U single point, 2 runs (24 atoms, 6 k-points, spin-polarised): 35 s to 3.5 min each on 4 vCPUs (Intel Xeon).", "PBEsol+U search for the lowest filling of the orbitals (24 atoms, 6 k-points, spin-polarised, light settings): 3.4 min on 4 vCPUs (Intel Xeon).", "Together these used 13 vCPU-hours."]}}